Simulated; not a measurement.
{"material": "amorphous Hf₈₅W₁₅ oxide", "family": "optical oxide films and glasses", "design": {"base": "Hf", "second": "W", "second_percent": 15, "third": null, "third_percent": 0, "fourth": null, "fourth_percent": 0}, "nominal_atomic_percent": {"Hf": 26.98, "O": 68.25, "W": 4.76}, "method": "One cell of this glass, which learned potentials quenched from the melt and DFT then relaxed. One cell's values scatter about the glass's. Springs kept the hot anions from pairing. So fast a quench leaves more disorder than a real glass has, and the composition may really crystallise or unmix. VASP then calculated the cells in r²SCAN+rVV10 at one k-point, without spin. A cell counts as relaxed if no force is over 0.15 eV/Å. A learned potential proposes how the ions follow a strain or a field, and directions in which it slides are pinned. That can leave one cell's modulus a fifth too high. The moduli are Voigt's averages, an upper bound. Neighbours are counted within 1.32 times the cation's usual distance to its three nearest anions, and their means are over the cations. The mean bond length averages each kind of bond's median. The formation energy is from the elements' crystals and molecules, whose runs had their own cutoff and k-meshes, with no correction. The electrons' responses are plain r²SCAN's. The spectrum is of independent electrons on a finer mesh, with the empty bands raised by HSE06's shift. Tauc's line is fitted where α is 30,000 to 200,000 per cm, and no gap is given where it ends well below the cells' lowest transitions. The index is at 633 nm, from ε∞ in a finite field, with that spectrum's dispersion.", "check_against_measurements": {"summary": "Against measurements on dense films and bulk glasses of oxides and oxynitrides, this method's mean error, and its root-mean-square error in a change, were: density 1% low and 5% (45 cases); Young's modulus 18% low and 21% (29 cases); index 1% high and 3% (34 cases); dielectric constant κ 3% low and 37% (76 cases); Tauc gap 13% low and 23% (31 cases, and 1 with no value). Over amorphous materials of all sorts, they were 1% high and 2% for 50 bond lengths, and 1% high and 13% for 53 coordination numbers. No formation energy or thermal conductivity was compared.", "properties": {"density": {"bar": "met", "least_change_taken_as_resolved": "12%"}, "Young's modulus": {"bar": "missed, with an error in a change of 21% (23% among films), against a bar of 11% and 64% for predicting no change", "least_change_taken_as_resolved": "26%"}, "refractive index": {"bar": "missed, with an error in a change of 4.1% among films, against a bar of 3.5% and 19% for predicting no change", "least_change_taken_as_resolved": "7%"}, "dielectric constant κ": {"bar": "missed, with an error in a change of 37% (45% among films), against a bar of 15% and 90% for predicting no change", "least_change_taken_as_resolved": "57%"}, "Tauc gap": {"bar": "missed, with an error in a change of 23%, against a bar of 9% and 39% for predicting no change", "least_change_taken_as_resolved": "26%"}, "mean bond length": {"bar": "missed, with an error in a change of 2.7% among films, against a bar of 2% and 22% for predicting no change", "least_change_taken_as_resolved": "4%"}, "mean coordination number": {"bar": "missed, with an error in a change of 13% (15% among films), against a bar of 10% and 69% for predicting no change", "least_change_taken_as_resolved": "17%"}}}, "atoms_in_the_cell": {"Hf": 27, "O": 69, "W": 5}, "density_g_per_cm3": 9.121, "youngs_modulus_gpa": 139.991, "mean_coordination": 6.438, "mean_bond_length_angstrom": 2.084, "formation_energy_ev_per_atom": -3.44, "static_dielectric_constant": 18.721, "refractive_index": 2.127, "tauc_gap_ev": 4.119, "bulk_modulus_gpa": 137.46, "shear_modulus_gpa": 52.618, "electronic_dielectric_constant": 4.357, "hse06_gap_between_levels_at_gamma_ev": 4.217, "failures": [], "structure_from_the_learned_potential": {"cubic_cell_side_angstrom": 10.791, "positions_angstrom": {"Hf": [[3.998, 5.236, 9.762], [6.75, 4.96, 7.985], [1.569, 2.788, 9.734], [1.307, 6.263, 5.344], [6.842, 8.277, 2.916], [2.773, 9.062, 2.582], [5.932, 8.621, 10.439], [10.783, 4.884, 1.999], [2.475, 8.063, 10.348], [10.741, 0.917, 6.876], [9.158, 1.737, 3.873], [10.711, 6.001, 9.665], [9.003, 3.045, 10.2], [7.408, 2.147, 6.6], [1.515, 9.269, 5.405], [3.898, 0.661, 0.678], [10.52, 8.032, 2.232], [2.865, 1.234, 4.424], [6.298, 9.941, 6.427], [5.992, 2.057, 3.657], [3.004, 0.274, 7.982], [6.399, 5.107, 1.19], [3.787, 3.526, 6.668], [8.335, 10.577, 1.223], [4.2, 7.839, 7.64], [3.487, 3.668, 2.416], [0.765, 1.558, 1.782]], "O": [[9.314, 7.427, 8.673], [9.883, 10.354, 8.358], [4.323, 9.813, 6.779], [6.138, 6.261, 3.283], [2.609, 7.384, 4.052], [6.438, 9.279, 4.548], [4.203, 2.834, 4.557], [10.721, 1.804, 10.737], [7.158, 2.957, 8.816], [2.075, 6.08, 9.9], [10.704, 2.969, 5.884], [5.993, 8.536, 8.276], [2.573, 2.581, 0.787], [10.655, 8.048, 5.713], [9.561, 2.358, 8.108], [2.701, 0.85, 9.882], [6.486, 9.719, 1.458], [6.085, 1.016, 5.523], [3.056, 1.655, 6.377], [0.588, 8.108, 9.57], [1.861, 4.838, 2.141], [10.155, 9.544, 0.446], [1.907, 2.47, 3.244], [7.9, 1.262, 10.587], [0.814, 9.127, 3.464], [4.63, 8.164, 2.832], [7.649, 2.877, 4.549], [5.698, 3.634, 2.476], [8.707, 8.856, 2.428], [7.088, 0.512, 7.873], [2.282, 7.575, 6.546], [1.301, 1.719, 8.105], [5.245, 2.197, 0.03], [3.218, 3.652, 8.766], [1.621, 7.933, 1.369], [10.155, 6.52, 0.784], [4.289, 4.997, 0.949], [8.959, 0.972, 5.763], [4.353, 7.296, 9.848], [4.707, 5.703, 7.82], [2.344, 4.747, 5.998], [2.137, 0.092, 1.817], [5.81, 3.633, 6.718], [7.573, 1.035, 2.766], [6.102, 5.086, 9.922], [5.428, 10.612, 10.054], [7.936, 9.26, 10.154], [3.128, 10.027, 4.375], [10.221, 3.081, 2.742], [8.137, 4.126, 0.84], [0.002, 6.355, 3.448], [10.249, 5.745, 6.367], [4.347, 1.216, 2.641], [7.58, 6.458, 6.954], [9.976, 0.504, 2.414], [8.233, 9.015, 6.542], [3.822, 5.134, 3.881], [6.614, 7.149, 0.929], [8.29, 7.267, 4.453], [3.045, 9.146, 8.783], [0.102, 4.197, 10.774], [4.779, 1.62, 8.24], [4.91, 7.2, 5.714], [9.028, 4.821, 8.97], [3.807, 9.32, 0.698], [1.341, 10.189, 7.158], [8.264, 4.074, 6.692], [0.646, 4.393, 8.36], [0.86, 0.558, 5.022]], "W": [[9.672, 9.034, 9.49], [10.046, 4.013, 7.177], [6.136, 1.446, 9.42], [8.864, 7.431, 6.084], [4.502, 6.741, 4.061]]}}, "structure_relaxed_by_dft": {"cubic_cell_side_angstrom": 10.76, "positions_angstrom": {"Hf": [[3.992, 5.206, 9.741], [6.727, 4.963, 7.952], [1.568, 2.783, 9.693], [1.296, 6.224, 5.309], [6.827, 8.256, 2.906], [2.78, 9.036, 2.574], [5.886, 8.603, 10.428], [10.736, 4.868, 1.989], [2.457, 8.03, 10.321], [10.699, 0.887, 6.861], [9.189, 1.715, 3.9], [10.682, 5.989, 9.635], [8.982, 3.039, 10.169], [7.407, 2.145, 6.59], [1.541, 9.225, 5.4], [3.886, 0.673, 0.673], [10.498, 8.011, 2.24], [2.865, 1.225, 4.403], [6.267, 9.912, 6.416], [6.005, 2.054, 3.662], [2.995, 0.272, 7.955], [6.382, 5.099, 1.195], [3.782, 3.505, 6.642], [8.313, 10.566, 1.243], [4.164, 7.803, 7.62], [3.486, 3.656, 2.412], [0.772, 1.566, 1.763]], "O": [[9.298, 7.411, 8.61], [9.859, 10.349, 8.354], [4.281, 9.773, 6.747], [6.141, 6.224, 3.29], [2.611, 7.363, 4.054], [6.405, 9.246, 4.538], [4.206, 2.818, 4.552], [10.674, 1.795, 10.683], [7.131, 2.965, 8.785], [2.069, 6.037, 9.877], [10.596, 2.947, 5.796], [5.957, 8.528, 8.261], [2.561, 2.576, 0.778], [10.64, 8.028, 5.706], [9.494, 2.34, 8.05], [2.667, 0.851, 9.854], [6.456, 9.712, 1.467], [6.069, 1.014, 5.522], [3.033, 1.644, 6.355], [0.582, 8.064, 9.545], [1.851, 4.823, 2.126], [10.152, 9.534, 0.431], [1.916, 2.467, 3.229], [7.857, 1.273, 10.565], [0.826, 9.103, 3.463], [4.619, 8.107, 2.796], [7.668, 2.858, 4.558], [5.7, 3.633, 2.481], [8.684, 8.845, 2.401], [7.053, 0.512, 7.875], [2.284, 7.522, 6.542], [1.281, 1.727, 8.058], [5.2, 2.238, 0.01], [3.208, 3.632, 8.735], [1.612, 7.914, 1.372], [10.117, 6.508, 0.784], [4.285, 4.992, 0.96], [8.919, 0.914, 5.765], [4.333, 7.261, 9.822], [4.68, 5.674, 7.795], [2.3, 4.7, 5.98], [2.151, 0.099, 1.826], [5.8, 3.623, 6.692], [7.578, 1.025, 2.78], [6.095, 5.079, 9.899], [5.409, 10.601, 10.047], [7.898, 9.232, 10.132], [3.146, 9.994, 4.361], [10.215, 3.057, 2.726], [8.134, 4.121, 0.854], [0.005, 6.328, 3.452], [10.21, 5.729, 6.334], [4.355, 1.236, 2.62], [7.54, 6.46, 6.913], [9.971, 0.496, 2.41], [8.206, 9.017, 6.522], [3.807, 5.102, 3.89], [6.593, 7.143, 0.939], [8.278, 7.273, 4.427], [3.033, 9.122, 8.768], [0.095, 4.181, 10.74], [4.756, 1.62, 8.204], [4.897, 7.189, 5.709], [9.006, 4.804, 8.928], [3.806, 9.289, 0.688], [1.338, 10.148, 7.139], [8.228, 4.087, 6.663], [0.638, 4.373, 8.327], [0.85, 0.555, 5.0]], "W": [[9.628, 9.01, 9.47], [10.01, 3.996, 7.136], [6.123, 1.451, 9.392], [8.848, 7.43, 6.071], [4.499, 6.71, 4.052]]}}, "run_times": ["melt and quench on the learned potential PET-MAD-S 1.6 (with VASP's single points, to correct its pressure), 6 runs (97 to 101 atoms): 4,442 to 6,595 s each on 4 vCPUs (AMD EPYC, Intel Xeon).", "r²SCAN+rVV10 relaxation in VASP, 6 runs (97 to 101 atoms): 646 to 2,036 s each on 16 vCPUs (AMD EPYC, Intel Xeon).", "r²SCAN response to a field in VASP, 4 runs (97 to 101 atoms): 2,336 to 4,129 s each on 16 vCPUs (AMD EPYC, Intel Xeon).", "r²SCAN+rVV10 force constants in VASP, 4 runs (97 to 101 atoms): 728 to 1,159 s each on 16 vCPUs (AMD EPYC, Intel Xeon).", "r²SCAN+rVV10 elastic constants in VASP, 6 runs (97 to 101 atoms): 962 to 2,688 s each on 16 vCPUs (AMD EPYC, Intel Xeon).", "HSE06 levels in VASP, 4 runs (97 to 101 atoms): 295 to 502 s each on 16 vCPUs (AMD EPYC).", "r²SCAN optical spectrum in VASP, 4 runs (97 to 101 atoms): 484 to 925 s each on 16 vCPUs (AMD EPYC, Intel Xeon)."]}